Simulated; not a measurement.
{"formula": "KHgTlTe", "space_group": "F-43m", "property": "relaxed structure and formation energy", "method": {"name": "r²SCAN+rVV10", "program": "our DFT code"}, "notes": ["A learned potential took the relaxation's first steps, and DFT finished it. No distortion of lower symmetry was looked for, except any that an order of spins or orbitals brings, so the crystal may be unstable against one.", "The values with spin–orbit coupling rest on a further run, with no atom moved. All the others leave it out. In our tests on six compounds, our DFT code and VASP differed by 0.01 eV per atom on average in the coupling's effect on the formation energy.", "The hull is built from a list of measured and predicted phases of these elements, in the same method. Most of those were relaxed by a learned potential and then loosely by DFT, which in a few left the potential's cell as it was.", "Without spin–orbit coupling, which lowers free atoms of Tl, Pb, Bi and Po, the cohesive energy is too high.", "Our list of phases has no other structure of this formula, so none was compared.", "The gap in r²SCAN+rVV10 is typically 20 to 30% too narrow, by our tests.", "With spin–orbit coupling a gap in r²SCAN+rVV10 is usually too narrow, so it needn't be nearer the real one than the gap without."], "values": {"formation_energy_eV_per_atom": -0.561, "energy_above_hull_meV_per_atom": 33, "cohesive_energy_eV_per_atom": 2.19, "band_gap_eV": 1.45, "gap_is_direct": true, "least_direct_gap_eV": 1.45, "density_g_per_cm3": 7.27, "volume_Å3_per_atom": 32.66, "magnetic_order": "none", "formation_energy_with_spin_orbit_eV_per_atom": -0.521, "band_gap_with_spin_orbit_eV": 0.92, "least_direct_gap_with_spin_orbit_eV": 0.92, "dimensions_of_bonding": 3, "is_polar": false, "nearest_neighbours_Å": {"Hg–Tl": 3.49, "K–Hg": 3.49, "K–Te": 3.49}, "neighbours": {"K": "4 Hg at 3.49 Å, 4 Te at 3.49 Å and 6 Tl at 4.03 Å [KTe₄ tetrahedron]", "Hg": "4 Tl at 3.49 Å and 4 K at 3.49 Å", "Tl": "4 Hg at 3.49 Å, 4 Te at 3.49 Å and 6 K at 4.03 Å [TlTe₄ tetrahedron]", "Te": "4 K at 3.49 Å and 4 Tl at 3.49 Å"}, "lowest_mixture_of_other_formulas": [{"formula": "K6HgTe4", "space_group": "P6_3mc", "share_of_atoms": 0.393, "formation_energy_eV_per_atom": -1.086, "structure_is_by_analogy": true}, {"formula": "Hg3Tl", "space_group": "Pm-3m", "share_of_atoms": 0.286, "formation_energy_eV_per_atom": -0.037, "structure_is_from": "the Materials Project"}, {"formula": "Tl2Te", "space_group": "C2/c", "share_of_atoms": 0.214, "formation_energy_eV_per_atom": -0.342, "structure_is_from": "the Materials Project"}, {"formula": "KTlTe", "space_group": "Pnma", "share_of_atoms": 0.107, "formation_energy_eV_per_atom": -0.779, "structure_is_by_analogy": true}], "energy_above_that_mixture_meV_per_atom": 33}, "structure": {"cell": {"a": 8.055}, "sites": [["K", "4a", 0, 0, 0], ["Hg", "4c", 0.25, 0.25, 0.25], ["Tl", "4b", 0.5, 0.5, 0.5], ["Te", "4d", 0.75, 0.75, 0.75]], "relaxed_in": "r²SCAN+rVV10", "before_relaxation": {"source": "a calculated one from the Alexandria database", "space_group": "F-43m", "cell": {"a": 8.206}, "sites": [["K", "4a", 0, 0, 0], ["Hg", "4c", 0.25, 0.25, 0.25], ["Tl", "4b", 0.5, 0.5, 0.5], ["Te", "4d", 0.75, 0.75, 0.75]]}}, "notes_on_the_results": {"notes": ["Through its 4 Te, Tl shares corners with 12 Tl (Tl–Te–Tl 109°). That count leaves out K and Hg.", "The formation energy is relative to bcc K, solid Hg, hcp Tl and trigonal Te.", "No moments survive from a start with parallel spins.", "The band gap is direct, at W."], "on_the_method": {"known_error": "On compounds with a large volume per atom in our tests, it missed measured formation enthalpies by 0.06 eV per atom and volumes by 1.7% on average. Its competing phases and elements may have used any of our builds. Put on one zero, their energies agreed within 0.13 meV per atom in nine of ten, but about one magnetic run in fifty ended in another state."}}, "run_times": {"relaxation_and_ground_state": ["The learned potential PET-MAD, first guess at the structure, which DFT may not use (4 atoms): 11 s on 4 vCPUs (Intel Xeon).", "Our DFT code, r²SCAN+rVV10 single point, 2 runs (4 atoms, 4×4×4 k-mesh): 6 s and 11 s (spin-polarised) on 4 vCPUs (Intel Xeon).", "Our DFT code, r²SCAN+rVV10 relaxation, 2 runs (4 atoms): 8 s (7×7×7 k-mesh, 4 steps) and 18 s (4×4×4 k-mesh, 5 steps) on 4 vCPUs (Intel Xeon).", "Our DFT code, r²SCAN+rVV10 single point with band energies, 2 runs (4 atoms, 4×4×4 k-mesh): 7 s (bands at 33 k-points) and 8 s (bands at 38 k-points) on 4 vCPUs (Intel Xeon).", "Our DFT code, r²SCAN+rVV10+SOC single point with band energies (4 atoms, 4×4×4 k-mesh, bands at 9 k-points): 12 s on 4 vCPUs (Intel Xeon).", "Our DFT code, r²SCAN+rVV10+SOC single point with band energies (4 atoms, 4×4×4 k-mesh, with a search for the band edges over many further k-points): 7 s on 16 vCPUs (Intel Xeon).", "Together these used 7.3 vCPU-minutes."]}}